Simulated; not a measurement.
{"formula": "MgAl2O4", "space_group": "Cmcm", "property": "point defect", "of": {"defect": "Sc on Mg's site"}, "method": {"name": "r²SCAN supercell at one k-point, searched from several starting structures in PBEsol, corrected for its size, and set against HSE06's band edges", "program": "VASP 6.6.1, with our DFT code for the band edges and the permittivity, and pydefect 0.10.1 for the correction", "known_error": "Twenty donors' levels were 0.15 eV from measured ones on average, but the seven deeper than 0.1 eV were 0.4 off and the worst 1.4; formation energies were 0.5 eV off for Schottky and Frenkel pairs, nearly all in halides, and a like calculation of neutral oxygen vacancies was 0.8 eV off."}, "notes": ["Charges from +1 to −1 were calculated, in a supercell of 112 atoms whose images lie 10.7 Å apart. There, at one mean-value k-point, away from Γ, VASP relaxed nine defect structures with PBEsol, and then, with r²SCAN, the best at each charge that the defect held. A relaxation stops, often at its first step in the second functional, once it is predicted to gain under 4 meV more in the first or 8 meV in the second, and that gain is counted. One that runs out of steps may have up to 50 meV left. The size correction (after Kumagai and Oba) uses a static permittivity of 11.5 to 18.4 by axis.", "Only the nearest neighbours are listed, so longer bonds may be left out.", "The remaining notes are on the crystal's structure and ground state.", "The gap in r²SCAN is typically 20 to 30% too narrow, by our tests."], "caution": "Some of these results are doubtful; see the notes after them.", "values": {"stable_charges": null, "transition_levels": null, "formation_energy_with_fermi_level_at_valence_band_top_eV": null, "formation_energy_with_fermi_level_in_mid_gap_eV": null}, "structure": {"cell": {"a": 2.775, "b": 9.17, "c": 9.372}, "sites": [["Mg", "4c", 0, 0.1113, 0.25], ["Al", "8f", 0, 0.3656, 0.0731], ["O", "4a", 0, 0, 0], ["O", "4c", 0, 0.4518, 0.25], ["O", "8f", 0, 0.2699, 0.6101]], "relaxed_in": "r²SCAN", "starting_structure": "a calculated one from the Open Quantum Materials Database"}, "ground_state": {"method": "r²SCAN", "program": "our DFT code", "energy_above_hull_meV_per_atom": 97, "magnetic_order": "none"}, "notes_on_the_results": {"notes": ["The band edges are HSE06's, by our DFT code, 7.1 eV apart. Aligned by the mean electrostatic potential, HSE06's valence-band top lies 0.93 eV below r²SCAN's, and its conduction-band bottom 0.04 eV above r²SCAN's, whose gap is 6.15 eV with the supercell's settings. Unless it is said below, a deep level stays put while those edges move, so its depth changes by that edge's shift.", "The defect's levels aren't settled, since at a charge of −1 a run didn't finish or didn't settle.", "The study goes on without counting those runs of the defect, so none of the numbers below is settled. As the Fermi level rises through the gap, the defect's charge goes from +1 to 0. (+1/0) lies 4.88 eV above the valence-band top and 2.23 eV below the conduction-band bottom: its electron traps itself on a single Sc (one with 8 O neighbours). That comes from the closed shell's own orbital, counted from the band edge, which avoids the self-interaction that spreads such a carrier. This level moves with that edge, so HSE06's shift is no part of its depth. A missing state could only deepen the donor level.", "At a charge of +1, it has 8 O at 2.04 to 2.48 Å, where Mg had 8 O at 2.02 to 2.56 Å. At a charge of 0 the defect has the trapped electron. 90% of its orbital is on one Sc. The Sc's 8 bonds to O, of 2.04 to 2.48 Å, lengthen by between 0.01 and 0.10 Å.", "Formation energy, not settled: −0.64 eV with the Fermi level in mid-gap (−4.20 eV at the valence-band top and 0.68 eV at the conduction-band bottom), under the conditions of growth that favour the defect most, with chemical potentials, counted from the elements at 0 K, of −1.51 eV for Sc and −0.52 eV for Mg, in equilibrium with solid Mg₃Al₁₄O₂₄ from the Materials Project, solid ScAl₃ from the Materials Project and solid Sc₃AlO₆ from Alexandria. Where the energy is below zero, the defect would form until it had moved the Fermi level. These energies put the crystal 55 meV per atom above its competing phases of other formulas, so it is taken as level with them, which narrows the chemical potentials' range or fixes them.", "At a charge of 0 the defect can capture a hole from the valence-band top, which frees 4.88 eV. Its luminescence isn't settled, since its levels aren't, so these numbers are only for information. The atoms then move, by 1.0 amu^½ Å in mass-weighted distance, and give 1.12 eV to phonons, so the emission peaks at 3.76 eV. Of that relaxation, 0.50 eV is the correction for the cell's size, mostly for the ions' polarisation beyond it. The motion and its forces are only those within the cell. By the forces that set off that motion, the phonons' mean energy is 87 meV, and so the Huang–Rhys factor is 13. That makes the band 0.73 eV wide at half its height in the cold, and 0.76 eV at 300 K. The two states' parabolas cross 3.1 eV up, which is the classical barrier to capture without light. Any error in HSE06's gap passes into these energies.", "At a charge of −1 at least one starting structure didn't settle, or rearranged the whole cell, and is left out. Where Sc has a partly filled d or f shell, its levels are less sure, since r²SCAN misplaces such a shell.", "The remaining notes are on the crystal's structure and ground state.", "The crystal lies 97 meV per atom above another structure of this formula, a measured one (COD 9005807) in space group Fd-3m."]}, "run_times": {"this_property": ["Our DFT code, r²SCAN single point (14 atoms, 80 k-points): 6 s on 4 vCPUs (AMD EPYC).", "Our DFT code, HSE06 single point with band energies (14 atoms, 40 k-points, bands at 3 k-points): 22 s on 16 vCPUs (AMD EPYC).", "Our DFT code, r²SCAN single point with band energies (14 atoms, 225 k-points, bands at 4 k-points): 14 s on 4 vCPUs (Intel Xeon).", "Our DFT code, r²SCAN DFPT Γ-point phonons, permittivity and Born charges with their ground state (14 atoms, 80 k-points, further k-points of its own for the field's response): 14 s on 16 vCPUs (AMD EPYC).", "pydefect, finite-size charge corrections, 12 runs: 2 to 3 s each on 4 vCPUs (Intel Xeon), summing to 25 s.", "Its runs, timed or not, include those on the perfect crystal, and any on an element, but not those behind its hull of competing phases."]}}